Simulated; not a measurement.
{"formula": "ZrRu3B", "space_group": "Pm-3m", "property": "plasma frequency and Fermi velocity", "method": {"name": "r²SCAN", "program": "The DFT code and BoltzTraP2 26.3.1", "known_error": "In our tests on 28 metals, its plasma frequencies missed the measured ones by 13% in the median and were mostly too high, most of all in the magnets Fe and FeSn, at 1.7 and 2.6 times the measured."}, "notes": ["BoltzTraP2 interpolated the bands from 140 irreducible k-points. The sums over the Fermi surface are at 300 K, without spin–orbit coupling. The plasma frequency is Drude's, unscreened. All electrons are taken to have one mean free path λ, which isn't calculated. Correlations that make electrons heavier are left out."], "values": {"plasma_frequency_eV": 4.61, "rms_fermi_velocity_1e5_m_per_s": 5.12, "resistivity_times_mean_free_path_1e-16_ohm_m2": 12.7}, "structure": {"cell": {"a": 4.103}, "sites": [["Zr", "1a", 0, 0, 0], ["Ru", "3c", 0, 0.5, 0.5], ["B", "1b", 0.5, 0.5, 0.5]], "relaxed_in": "r²SCAN", "starting_structure": "a calculated one, made by putting other elements into a structure from the Materials Project or the Crystallography Open Database and relaxing it with the learned potential PET-OMat"}, "ground_state": {"method": "r²SCAN", "program": "dft", "energy_above_hull_meV_per_atom": 8, "magnetic_order": "none"}, "notes_on_the_results": {"notes": ["On their own k-mesh, these sums have 0.43 states per eV and atom at the Fermi level."]}, "run_times": {"this_property": ["r²SCAN single point with band energies, 3 runs (5 atoms, 686 k-points): from 8 s (bands at 56 k-points) to 12 s (bands at 320 k-points) on 4 vCPUs (AMD EPYC), summing to 30 s.", "BoltzTraP2, band interpolation and Boltzmann transport, 2 runs (5 atoms, 7 bands): 7 s (56 irreducible k-points) and 9 s (140 irreducible k-points) on 4 vCPUs (AMD EPYC).", "Together these used 3.1 vCPU-minutes."]}}